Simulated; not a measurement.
{"formula": "Ti3Ta2Mn3", "space_group": "Immm", "property": "relaxed structure and formation energy", "method": {"name": "r²SCAN", "program": "dft", "known_error": "On magnetic metals in our tests, it missed measured formation enthalpies by 0.08 eV per atom and volumes by 2% on average. Its competing phases and elements may have used any of our builds. Put on one zero, their energies agreed within 0.13 meV per atom in nine of ten, but about one magnetic run in fifty ended in another state."}, "notes": ["A learned potential took the relaxation's first steps, and DFT finished it. No distortion of lower symmetry was looked for, except any that an order of spins or orbitals brings, so the crystal may be unstable against one.", "The values with spin–orbit coupling rest on a further run, with no atom moved and the spins started along c. All the others leave it out.", "The hull is built from a list of measured and predicted phases of these elements, in the same method. Most of those were relaxed by a learned potential and then loosely by DFT, which in a few left the potential's cell as it was.", "In our tests the cohesive energies of 22 transition metals missed by 0.4 eV per atom on average, and a compound carries its elements' errors in proportion.", "The states at the Fermi level are averaged over about 0.1 eV.", "A label such as Ti1 counts that element's sites, in the structure's order.", "The formation energy is relative to ω-Ti (lower in r²SCAN than its usual form), bcc Ta and antiferromagnetic δ-Mn (lower in r²SCAN than its usual form).", "Our list of phases has no other structure of this formula, so none was compared.", "r²SCAN can give a metal moments that are too large, or that the real one lacks, and can choose the wrong order."], "caution": "Some of these results are doubtful; see the notes after them.", "values": {"formation_energy_eV_per_atom": -0.036, "energy_above_hull_meV_per_atom": 64, "cohesive_energy_eV_per_atom": 4.99, "band_gap_eV": 0.0, "states_at_fermi_level_per_eV_per_atom": 1.05, "unenhanced_sommerfeld_coefficient_mJ_per_K2_per_mol_of_atoms": 2.47, "density_g_per_cm3": 8.99, "volume_Å3_per_atom": 15.47, "magnetic_order": "ferrimagnetic", "kind_of_order_is_decided_in_this_method": false, "net_moment_μB_per_formula_unit": 3.35, "formation_energy_with_spin_orbit_eV_per_atom": -0.038, "band_gap_with_spin_orbit_eV": 0.0, "states_at_fermi_level_with_spin_orbit_per_eV_per_atom": 1.04, "dimensions_of_bonding": 3, "is_polar": false, "nearest_neighbours_Å": {"Ti–Mn": 2.6, "Ta–Ta": 2.72}, "neighbours": {"Ti1": "8 Mn (4 at 2.65 and 4 at 2.72 Å) and 6 Ti (4 at 3.00 and 2 at 3.19 Å)", "Ti2": "6 Mn (2 at 2.60 and 4 at 2.72 Å), 4 Ta (2 at 2.89 and 2 at 3.19 Å) and 4 Ti (2 at 3.00 and 2 at 3.19 Å)", "Ta": "6 Ta (4 at 2.72 and 2 at 3.19 Å), 4 Mn (2 at 2.75 and 2 at 3.21 Å) and 4 Ti (2 at 2.89 and 2 at 3.19 Å)", "Mn1": "8 Ti (4 at 2.60 and 4 at 2.72 Å) and 4 Mn at 3.05 Å", "Mn2": "6 Ti (2 at 2.65 and 4 at 2.72 Å), 4 Ta (2 at 2.75 and 2 at 3.21 Å) and 4 Mn (2 at 3.05 and 2 at 3.19 Å)"}, "lowest_mixture_of_other_formulas": [{"formula": "TiTa5Mn6", "space_group": "Cmmm", "share_of_atoms": 0.6, "formation_energy_eV_per_atom": -0.135, "structure_is_from": "Alexandria"}, {"formula": "Ti", "share_of_atoms": 0.25}, {"formula": "TiMn", "space_group": "Pm-3m", "share_of_atoms": 0.15, "formation_energy_eV_per_atom": -0.124, "structure_is_by_analogy": true}], "energy_above_that_mixture_meV_per_atom": 64}, "structure": {"cell": {"a": 3.19, "b": 4.398, "c": 17.641}, "sites": [["Ti", "2a", 0, 0, 0], ["Ti", "4j", 0.5, 0, 0.3839], ["Ta", "4i", 0, 0, 0.2471], ["Mn", "2c", 0.5, 0.5, 0], ["Mn", "4j", 0.5, 0, 0.1202]], "relaxed_in": "r²SCAN", "before_relaxation": {"source": "a calculated one from the Alexandria database", "space_group": "Immm", "cell": {"a": 3.076, "b": 4.503, "c": 16.965}, "sites": [["Ti", "2a", 0, 0, 0], ["Ti", "4j", 0.5, 0, 0.3857], ["Ta", "4i", 0, 0, 0.2391], ["Mn", "2c", 0.5, 0.5, 0], ["Mn", "4j", 0.5, 0, 0.12]]}}, "notes_on_the_results": {"notes": ["The magnetic order is undecided, since the lowest states are too close to rank with confidence."]}, "run_times": {"relaxation_and_ground_state": ["The learned potential PET-OMat, first guess at the structure, which DFT may not use (8 atoms): 8 s on 4 vCPUs (AMD EPYC).", "r²SCAN single point, 2 runs (8 atoms, spin-polarised): 37 s (80 k-points) and 56 s (288 k-points, light settings) on 4 vCPUs (AMD EPYC).", "r²SCAN single point, 2 runs (16 atoms, 144 k-points, spin-polarised, light settings): 3.9 to 5.4 min each on 16 vCPUs (AMD EPYC).", "r²SCAN relaxation, 7 runs: from 10 s (8 atoms, 336 k-points, 7 steps) to 58 s (16 atoms, 352 k-points, spin-polarised, 7 steps) on 16 vCPUs, summing to 4.1 min.", "r²SCAN single point, 12 runs (8 atoms, light settings): from 7 s (336 k-points) to 39 s (336 k-points, spin-polarised) on 4 vCPUs, summing to 3.6 min.", "r²SCAN single point, 10 runs (spin-polarised): from 15 s (8 atoms, 768 k-points) to 58 s (16 atoms, 144 k-points, light settings) on 16 vCPUs (AMD EPYC), summing to 4.7 min.", "r²SCAN relaxation, 2 runs (16 atoms, 162 k-points, spin-polarised): 8.2 min (13 steps) and 10 min (16 steps) on 16 vCPUs (AMD EPYC).", "r²SCAN single point with band energies (8 atoms, 768 k-points, bands at 296 k-points, spin-polarised): 31 s on 16 vCPUs (AMD EPYC).", "r²SCAN single point with density of states (8 atoms, 200 k-points, 1,600-point k-mesh for the density of states, spin-polarised): 19 s on 16 vCPUs (AMD EPYC).", "r²SCAN+SOC single point with density of states (8 atoms, 200 k-points, 1,600-point k-mesh for the density of states): 44 s on 16 vCPUs (Intel Xeon).", "Together these used 10 vCPU-hours."]}}